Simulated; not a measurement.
{"formula": "CuSb2F12", "space_group": "P-1", "property": "surface energy and band edges", "of": {"face": "(0 0 1)", "termination": "F, with F at 0.63 Å and SbF at 1.44 Å beneath it as cut"}, "method": {"name": "r²SCAN+rVV10 on a slab, with HSE06 for the band edges that are marked so", "program": "dft", "known_error": "Magnets with a gap are untested, and on ten faces of other crystals ionisation energies were on average 0.8 eV too low in r²SCAN and 0.4 eV off in HSE06, and up to 1.7 and 1.1 too low."}, "notes": ["The slab was started in the crystal's magnetic order, and no other was tried at the face.", "Layers, chains or molecules can stay where the learned potential left them, with forces under the limit, so the outer atoms' moves are unsure.", "The moments are sizes, for each element's outermost atoms, however deep those lie. Each is within a sphere whose radius is about 0.4 of its atom's shortest bond, so a change in that bond at the face changes the value by that alone.", "The cut breaks no bond between nearest neighbours.", "The slab's atoms weren't shaken in DFT, so any distortion that orders the orbitals at the face may have been missed. In our tests with a U on six faces whose ions have a choice of orbitals, shaking lowered two surface energies, by 12 and 23%.", "The slab is bare and stoichiometric. A learned potential (PET-OMat) chose its cut and starting positions, from which r²SCAN+rVV10 relaxed it, with its middle held. A reconstruction may have been missed.", "The values leave out spin–orbit coupling.", "The remaining notes are on the crystal's structure and ground state.", "Without a U, the gap in r²SCAN+rVV10 of a compound with moments on an open d shell can be several times too narrow.", "r²SCAN+rVV10 can choose the wrong magnetic order, or give one to a crystal that really has none."], "structure": {"cell": {"a": 4.925, "b": 5.277, "c": 8.494, "alpha": 75.34, "beta": 88.61, "gamma": 63.9}, "sites": [["Cu", "1a", 0, 0, 0], ["Sb", "2i", 0.2257, 0.5126, 0.7313], ["F", "2i", 0.1914, 0.2591, 0.2783], ["F", "2i", 0.1915, 0.2524, 0.9382], ["F", "2i", 0.1945, 0.2552, 0.6271], ["F", "2i", 0.2644, 0.7372, 0.8751], ["F", "2i", 0.2952, 0.7491, 0.5501], ["F", "2i", 0.3502, 0.7251, 0.2062]], "relaxed_in": "r²SCAN+rVV10", "starting_structure": "a guess, made by putting other elements into another crystal's structure, and relaxing or resizing it with learned potentials", "slab": {"atoms": 90, "thickness_A": 24.5, "surface_cell": {"a": 5.41, "b": 8.66, "gamma": 94.4}}}, "values": {"surface_energy_J_per_m2": 0.15, "cleavage_energy_meV_per_A2": 18.9, "ionisation_energy_eV": 9.37, "electron_affinity_eV": 8.14, "ionisation_energy_hse06_eV": 11.44, "electron_affinity_hse06_eV": 6.72, "gap_at_face_eV": 1.23, "tensile_surface_stress_averaged_over_directions_N_per_m": 0.0, "outer_atoms_move_out_from_slab_middle_A": {"F": 0.01}, "moment_within_spheres_of_topmost_atoms_μB": {"Cu": 0.8}, "their_moment_within_spheres_in_the_crystal_μB": {"Cu": 0.8}}, "ground_state": {"method": "r²SCAN+rVV10", "program": "dft", "energy_above_hull_meV_per_atom": 0, "magnetic_order": "antiferromagnetic"}, "run_times": {"this_property": ["The learned potential PET-OMat, first guess at the structure, which DFT may not use (30 atoms): 9 s on 4 vCPUs (Intel Xeon).", "The learned potential PET-OMat, screening and relaxations of candidate slabs, 4 runs: from 2.9 min (at most 96 atoms, 1 face) to 12 min (at most 96 atoms, 12 faces) on 16 vCPUs, summing to 26 min.", "r²SCAN+rVV10 relaxation in a fixed cell, 8 runs (spin-polarised, cell with vacuum): from 35 s (60 atoms, 6 k-points, 5 steps) to 4.8 min (150 atoms, 4 k-points, 7 steps) on 16 vCPUs, summing to 20 min.", "r²SCAN+rVV10 single point, 15 runs (spin-polarised): from 11 s (30 atoms, 36 k-points) to 3.3 min (150 atoms, 9 k-points, cell with vacuum) on 16 vCPUs, summing to 17 min.", "r²SCAN+rVV10 single point with band energies, 5 runs (spin-polarised): from 9 s (30 atoms, 24 k-points, bands at 1 k-point) to 8.7 min (150 atoms, 9 k-points, bands at 17 k-points, cell with vacuum) on 16 vCPUs (AMD EPYC), summing to 21 min.", "HSE06 single point with band energies (30 atoms, 24 k-points, bands at 1 k-point, spin-polarised): 87 s on 16 vCPUs (AMD EPYC).", "HSE06 single point, 4 runs (spin-polarised, cell with vacuum): from 3.5 min (60 atoms, 6 k-points) to 7.0 min (90 atoms, 4 k-points) on 16 vCPUs (AMD EPYC), summing to 22 min.", "Together these used 29 vCPU-hours.", "These runs were for 4 cuts of its faces together."]}}